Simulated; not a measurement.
{"title": "Diffusion of In through Ta₂C, by Ta vacancies", "series": ["Guests in Ta₂C, on the Ta site", "In in conducting carbides, on a metal's site"], "method": "Plane-wave PAW DFT in our DFT code, in a neutral periodic cell of the ideal crystal, of fixed size, at 0 K, with no zero-point energy or spin–orbit coupling. The learned potentials PET-MAD-S 1.6 and PET-OMat-S 1.0 proposed starting structures, and give none of the values. r²SCAN relaxed them with quicker settings: a 2×2×2 k-mesh, a smearing of 0.2 eV, coarser grids, larger cores for a host's late metals, and plane waves that fade out around 390 eV. r²SCAN's energies are single points at those structures, on a 6×6×6 mesh (interpolated from a coarser one) with that cutoff at 390 eV and a search for lower electronic and magnetic states, and are extrapolated from a smearing of 0.1 eV to none. PBEsol, RPBE and optB86b-vdW gave single points on the coarse mesh, with spin only where r²SCAN has moments and with those structures stretched to each one's own lattice, and take r²SCAN's correction for the mesh. Tantalum has 13 valence electrons.", "search": "As the barrier was high, each potential led a search of its own. In the one that is kept, the potential found 42 forms and tried 251 paths between them. Over both, r²SCAN made 40 relaxations, screened the saddles that could matter by single points, and made 29 climbing-image elastic bands, from bent starts. No saddle's vibrations were calculated. The search allows one vacancy, within 5.5 Å of the guest, and at most one host atom on a wrong site, so it leaves out clusters of vacancies. This is diffusion through the perfect lattice, while in a real film grain boundaries are often much faster.", "definitions": "The migration barrier is the highest saddle of the lowest path found on which the guest can travel without end, over the defect's lowest form. The pair has to travel as a whole, so the vacancy must also get round the guest, or leave it and come back. A binding energy is positive where the two attract. The activation energies are the highest saddle over the lone guest on its site, with and without the cost of making the vacancy, and hold at low temperature while few guests are paired. But where a vacancy costs less than the binding energy, most guests on these sites are paired in equilibrium, so the one with equilibrium vacancies counts from the pair, and equals the migration barrier. Clusters aren't allowed for. A guest that prefers another sort of site has to pay that difference too. A removed host atom goes to a reservoir at either of two limits. Each is where the host meets that pure element (body-centred cubic Ta; diamond) or, if that comes first, where the other element's vacancies cost nothing. Each method has its own limits, which are named as in r²SCAN. These are outer bounds, which ignore antisites, the host's other compounds and any that the guest would form. A relaxation volume is by how much the defect would swell the crystal at a fixed shape (which the bulk modulus also assumes), and directions are on the conventional cell's three axes.", "known_errors": "Against measurements, the main method's activation energies with equilibrium vacancies, taken at a pure element's chemical potential or midway between the two and not at these records' narrower limits, were 51% off on average (2.25 eV, and at worst 101% too high, for Mo in MoSi₂) for 10 cases in TiC, ZrC, NbC, NiAl, MoSi₂, TiSi₂, CoSi₂ and TiN, and 9 were too high. That misses our mark for the values. The other functionals erred alike. The cell's size and the search's limits explain a part. The rest, which wasn't tested, is probably that real samples are off stoichiometry, and diffuse by clusters of defects or along boundaries. So diffusion in a real film may be many decades faster. The barrier wasn't checked apart from the other terms. In tests, a final mesh 1.6 times as dense moved 9 barriers by 0.01 eV on average (0.4% of their size, and 0.03 eV at most), and 21 vacancies' formation energies by 0.03 eV on average (1.4% of their size, and 0.13 eV at most). Cells of twice the size moved 14 barriers by 0.09 eV on average (3.0% of their size, and 0.39 eV at most), and 12 vacancies' formation energies by 0.07 eV on average (2.3% of their size, and 0.29 eV at most). VASP in our DFT code's place moved 7 barriers by 0.01 eV on average (0.3% of their size, and 0.02 eV at most), and 4 vacancies' formation energies by 0.01 eV on average (0.3% of their size, and 0.02 eV at most). The search can miss a lower path or form. Of 53 routes that a test searched again, twice as hard and with other potentials, 4 ended with a saddle or a resting form over 0.1 eV lower, and 2 with one that much higher, by up to 23% of the barrier. Binding energies are less sure in proportion. The denser mesh moved 7 of them by 0.03 eV on average (9% of their size, and 0.06 eV at most), and the larger cells moved 10 by 0.04 eV (10%, and 0.14 eV at most).", "doubts": ["Some of these results are doubtful; see the notes after them."], "host": {"name": "Ta₂C", "structure": "anti-CdI₂ type", "space_group": "P-3m1 (164)", "r²SCAN lattice constants, Å": [3.11, 3.11, 4.942], "r²SCAN bulk modulus, GPa": 270, "supercell": "108 sites, at least 11.85 Å from their images", "formation energy, eV per atom": {"r²SCAN": -0.73, "PBEsol": -0.67, "RPBE": -0.66, "optB86b-vdW": -0.66}, "r²SCAN mean Bader charges, e": {"Ta": 1.0, "C": -2.01}, "r²SCAN chemical potentials, in eV from the pure elements'": {"Ta-rich": {"Ta": 0.0, "C": -2.19}, "C-rich": {"Ta": -1.1, "C": 0.0}}}, "values": {"migration barrier, eV": {"r²SCAN": 3.92, "PBEsol": 3.95, "RPBE": 3.81, "optB86b-vdW": 3.89}, "vacancy's formation energy, eV": {"against pure Ta": {"r²SCAN": 5.46, "PBEsol": 5.68, "RPBE": 5.16, "optB86b-vdW": 5.49}, "Ta-rich": {"r²SCAN": 5.46, "PBEsol": 5.68, "RPBE": 5.16, "optB86b-vdW": 5.49}, "C-rich": {"r²SCAN": 4.36, "PBEsol": 4.68, "RPBE": 4.17, "optB86b-vdW": 4.5}}, "activation energy with equilibrium vacancies, eV": {"Ta-rich": {"r²SCAN": 8.2, "PBEsol": 7.93, "RPBE": 7.57, "optB86b-vdW": 7.82}, "C-rich": {"r²SCAN": 7.11, "PBEsol": 6.93, "RPBE": 6.58, "optB86b-vdW": 6.83}}, "binding energy of the lowest pair, eV": {"r²SCAN": 1.17, "PBEsol": 1.71, "RPBE": 1.39, "optB86b-vdW": 1.56}, "activation energy at a fixed concentration of vacancies, eV": {"r²SCAN": 2.75, "PBEsol": 2.24, "RPBE": 2.42, "optB86b-vdW": 2.33}, "r²SCAN binding energy of a pair 5.34 Å apart, partly with the quicker settings, eV": 0.19, "the path's highest hop that moves the guest": {"in which": "the guest moves 2.65 Å", "its top over the lowest pair, eV": {"r²SCAN": 1.08, "PBEsol": 1.16, "RPBE": 1.02, "optB86b-vdW": 1.09}}, "directions": "That barrier is for travel within the (0 0 1) plane or any equivalent. A vacancy that goes further than 5.5 Å from the guest wasn't tried, and might open more directions at that barrier.", "migration barrier in all three dimensions (an upper bound), eV": {"PBEsol": 5.79, "RPBE": 5.39, "optB86b-vdW": 5.66}}, "rates": {"about": "Each is log₁₀ of a rate in s⁻¹, as ν exp(−E/kT) with that functional's energy. ν is 3.1 THz, the frequency in a sine-shaped well of the limiting hop's r²SCAN height, length and mass. That leaves out the entropy and the number of equivalent hops, which can add two or more decades, and an error of 0.1 eV is 0.75 decades at 400 °C.", "one pair's passages over the highest saddle": {"100 °C": {"r²SCAN": -40.4, "PBEsol": -40.9, "RPBE": -39.0, "optB86b-vdW": -40.0}, "400 °C": {"r²SCAN": -16.9, "PBEsol": -17.1, "RPBE": -16.0, "optB86b-vdW": -16.6}, "800 °C": {"r²SCAN": -5.9, "PBEsol": -6.1, "RPBE": -5.4, "optB86b-vdW": -5.8}}}, "the lowest form, in r²SCAN": {"form": "The guest is on a site of Ta, 0.14 Å from its centre. Empty or shared sites: C (2.2 Å from the guest), C (2.2 Å from the guest), Ta (3.1 Å from the guest). An atom of C (4.1 Å from the guest) lies off the sites, 2.09 Å from an atom of Ta. An atom of C (4.1 Å from the guest) lies off the sites, 2.09 Å from an atom of Ta.", "guest's nearest atoms' distances, Å": {"C": [2.39], "Ta": [2.92, 3.0, 3.0, 3.03, 3.03]}, "guest's moment, μB": 0.0, "relaxation volume, Å³": -2.2, "atoms around the guest (x y z from it, Å)": "C -1.66 -0.96 1.42; Ta 1.48 0.85 -2.37; Ta -0.09 -1.86 -2.36; Ta -1.66 0.85 -2.36; Ta 3.03 -0.02 0.08; Ta 1.49 2.63 0.08; Ta 1.48 -2.77 0.07; Ta -1.66 2.67 0.07; Ta -3.14 -0.05 0.12; Ta -1.62 -2.70 0.12; Ta -0.04 -1.82 2.60; Ta -1.60 0.87 2.60"}, "the highest saddle, in r²SCAN": {"on a hop in which": "an atom of Ta moves 3.07 Å", "guest's nearest atoms' distances, Å": {"C": [2.37, 2.46], "Ta": [2.84, 2.89, 2.95, 3.05, 3.08]}, "guest's moment, μB": 0.0, "relaxation volume, Å³": 0.9, "atoms around the guest (x y z from it, Å)": "C 0.05 1.86 1.47; C 1.72 -0.95 1.49; Ta -0.64 -2.59 -0.97; Ta -1.53 0.82 -2.32; Ta 1.63 0.85 -2.32; Ta -1.49 2.65 0.18; Ta -3.07 -0.03 0.13; Ta 1.59 2.67 0.19; Ta 3.16 -0.02 0.19; Ta -1.50 0.88 2.65; Ta 0.11 -1.82 2.62; Ta 1.74 -2.70 0.23; Ta 1.58 0.87 2.67"}, "path": {"about": "Energies here are r²SCAN's with the quicker settings, over form A, which is the lowest with the final ones. These hops can be repeated without end, and each round advances the guest by 2.69 Å along [1 2 0] on average.", "forms": {"A": {"energy, eV": 0.0, "form": "The guest is on a site of Ta, 0.14 Å from its centre. Empty or shared sites: C (2.2 Å from the guest), C (2.2 Å from the guest), Ta (3.1 Å from the guest). An atom of C (4.1 Å from the guest) lies off the sites, 2.09 Å from an atom of Ta. An atom of C (4.1 Å from the guest) lies off the sites, 2.09 Å from an atom of Ta."}, "B": {"energy, eV": 0.22, "form": "The guest is on a site of Ta, 0.45 Å from its centre. Empty site: Ta (2.6 Å from the guest)."}, "C": {"energy, eV": 0.66, "form": "The guest is on a site of Ta, 0.33 Å from its centre. Empty or shared sites: C (2.2 Å from the guest), Ta (2.7 Å from the guest). An atom of C (4.2 Å from the guest) lies off the sites, 2.13 Å from an atom of Ta."}, "D": {"energy, eV": 0.75, "form": "The guest is on a site of Ta, 0.29 Å from its centre. Empty or shared sites: C (2.1 Å from the guest), Ta (2.9 Å from the guest). An atom of C (4.1 Å from the guest) lies off the sites, 2.14 Å from an atom of Ta."}, "E": {"energy, eV": 0.74, "form": "The guest is on a site of Ta, 0.25 Å from its centre. Empty or shared sites: C (2.2 Å from the guest), Ta (4.3 Å from the guest). An atom of C (4.1 Å from the guest) lies off the sites, 2.14 Å from an atom of Ta."}}, "hops": [{"from": "B", "to": "C", "in which": "an atom of C moves 2.32 Å", "top, eV": 3.93}, {"from": "C", "to": "D", "in which": "an atom of Ta moves 3.07 Å", "top, eV": 3.95}, {"from": "D", "to": "E", "in which": "an atom of Ta moves 3.08 Å", "top, eV": 3.84}, {"from": "E", "to": "D", "in which": "an atom of Ta moves 3.08 Å", "top, eV": 3.84}, {"from": "D", "to": "D", "in which": "the guest moves 2.65 Å", "top, eV": 1.09}, {"from": "D", "to": "C", "in which": "an atom of Ta moves 3.07 Å", "top, eV": 3.95}, {"from": "C", "to": "B", "in which": "an atom of C moves 2.32 Å", "top, eV": 3.93}]}, "notes_on_the_results": {"doubts": ["The host's atoms are arranged otherwise in the lowest pair than round the lone vacancy. The other methods take r²SCAN's choice for each, which may itself make their binding energies differ."]}, "run_times": ["r²SCAN relaxation of the perfect supercell, in our DFT code (108 atoms): 64 s on 16 vCPUs (AMD EPYC).", "r²SCAN single points at the full cutoff, on the fine mesh with a search for lower electronic states, and on the coarse mesh, in our DFT code, 2 runs (107 to 108 atoms): 641 to 657 s each on 16 vCPUs (AMD EPYC).", "single points in PBEsol, RPBE, optB86b-vdW, in our DFT code, 2 runs (107 to 108 atoms): 102 to 114 s each on 8 vCPUs (AMD EPYC).", "relaxations of a reference crystal or molecule in each functional, in our DFT code, 8 runs (1 to 8 atoms): 4 to 25 s each on 8 vCPUs (AMD EPYC).", "a search for forms and paths with the learned potential PET-OMat-S 1.0, which only proposes structures (107 atoms): 938 s on 8 vCPUs (AMD EPYC).", "a stretch of the search for the lowest path, which is many r²SCAN relaxations and elastic bands, in our DFT code, 2 runs (107 atoms): 188 to 383 s each on one H100.", "a search for forms and paths with the learned potential PET-MAD-S 1.6, which only proposes structures (107 atoms): 2,927 s on 8 vCPUs (AMD EPYC).", "r²SCAN single points at the full cutoff, on the fine mesh with a search for lower electronic states, and on the coarse mesh, in our DFT code, 8 runs (107 to 108 atoms): 29 to 39 s each on one H100.", "single points in PBEsol, RPBE, optB86b-vdW, in our DFT code, 2 runs (107 to 108 atoms): 9 to 60 s each on one H100.", "a search for single sites' forms with the learned potential PET-OMat-S 1.0, which only proposes structures, 2 runs (107 to 108 atoms): 86 to 214 s each on 4 vCPUs (AMD EPYC, Intel Xeon).", "r²SCAN relaxations of one site, in our DFT code, 2 runs (107 to 108 atoms): 80 to 220 s each on 8 vCPUs (AMD EPYC, AMD EPYC 9755)."]}